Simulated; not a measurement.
{"formula": "NiRuZnSn", "space_group": "F-43m", "property": "Mössbauer parameters", "of": {"nucleus": "119Sn"}, "method": {"name": "r²SCAN", "program": "dft", "known_error": "In our tests its isomer shifts missed 27 measured ones by 0.12 mm/s on average, and its splittings were typically a quarter off, and too large for tin(II)."}, "notes": ["The parameters are for atoms at rest. Velocities are for the γ ray of 23.87 keV.", "The isomer shift is against CaSnO₃ or SnO₂, from the density at the nucleus by a straight line that is fitted to the measured shifts of 27 sites. How well it ranks similar crystals hasn't been tested.", "The values leave out spin–orbit coupling."], "values": {"sites": {"Sn": {"isomer_shift_mm_per_s": 1.25, "quadrupole_splitting_mm_per_s": 0}}}, "structure": {"cell": {"a": 6.109}, "sites": [["Ni", "4a", 0, 0, 0], ["Ru", "4b", 0.5, 0.5, 0.5], ["Zn", "4c", 0.25, 0.25, 0.25], ["Sn", "4d", 0.75, 0.75, 0.75]], "relaxed_in": "r²SCAN", "starting_structure": "a calculated one from the Open Quantum Materials Database"}, "ground_state": {"method": "r²SCAN", "program": "dft", "energy_above_hull_meV_per_atom": 87, "magnetic_order": "none"}, "notes_on_the_results": {"notes": ["By Löwdin's projections, Sn's valence shell holds 1.36 s and 3.12 p electrons. These counts move charge from anions to cations, so they compare only between sites with like neighbours, and to about 0.03 electron. In a few test crystals an s electron was worth about +3.6 mm/s of shift, and a p electron −0.4."]}, "run_times": {"this_property": ["r²SCAN single point with electric field gradients, 2 runs (4 atoms): 27 s (19×19×19 k-mesh) and 58 s (26×26×26 k-mesh) on 4 vCPUs (Intel Xeon).", "r²SCAN single point (4 atoms, 16×16×16 k-mesh): 38 s on 4 vCPUs (Intel Xeon).", "Together these used 8.2 vCPU-minutes."]}}